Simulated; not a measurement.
{"formula": "Ti4GaN2", "space_group": "Cmcm", "property": "Bader charges", "method": {"name": "r²SCAN, with Bader's analysis of the density", "program": "our DFT code", "known_error": "In our tests on over 100 crystals, our DFT code's and VASP's mean charges of an element differed by 0.01 e in the median, and by about 0.3 e at most, in perchlorates, where our DFT code's match a calculation with all the electrons."}, "notes": ["Sites are numbered by element in the order of the structure's list, and are given only where an element's atoms differ by 0.05 e or more.", "A Bader charge is not an oxidation state: in a salt it's usually smaller, and in an alloy it also counts how the atoms share the space.", "Our own script averages the atoms' charges, and gives any maximum of the density on a bond between two like atoms of a non-metal or metalloid to those atoms.", "Electrons between the atoms, as in an electride, count as an atom's unless the density has a maximum there."], "values": {"mean_charges_e": {"Ti": 1.35, "Ga": -1.6, "N": -1.91}, "charges_of_unlike_sites_e": {"Ti1": 1.59, "Ti2": 1.06, "Ti3": 1.39}, "mean_basin_volumes_Å3": {"Ti": 10.2, "Ga": 21.8, "N": 11.9}}, "structure": {"cell": {"a": 3.114, "b": 10.336, "c": 10.742}, "sites": [["Ti", "4a", 0, 0, 0], ["Ti", "4c", 0, 0.4131, 0.25], ["Ti", "8f", 0, 0.2585, 0.6031], ["Ga", "4c", 0, 0.109, 0.25], ["N", "8f", 0, 0.366, 0.0604]], "relaxed_in": "r²SCAN", "starting_structure": "a calculated one from the Alexandria database"}, "ground_state": {"method": "r²SCAN", "program": "our DFT code", "energy_above_hull_meV_per_atom": 31, "magnetic_order": "none"}, "run_times": {"this_property": ["Our DFT code, r²SCAN single point with Bader charges (14 atoms, 576 k-points): 13 s on 16 vCPUs (AMD EPYC)."]}}